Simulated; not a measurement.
{"formula": "Nb3AuC", "space_group": "Cmcm", "property": "Mössbauer parameters", "of": {"nucleus": "197Au"}, "method": {"name": "r²SCAN", "program": "dft", "known_error": "Those of linear gold(I) were 11 to 38% too small, and those of square-planar gold(III) up to 1.9 mm/s off, most of all where the measured one is near zero."}, "notes": ["Spin–orbit coupling is left out, which can move the gradients at and beside Au. In our tests it moved some heavy elements' by next to nothing, and Bi's in Bi₂Se₃ by over half.", "The line was fitted to shifts from −1.47 to +2.45 mm/s, so one outside that range may be further off."], "structure": {"cell": {"a": 3.192, "b": 11.169, "c": 8.75}, "sites": [["Nb", "4c", 0, 0.0332, 0.25], ["Nb", "8f", 0, 0.3737, 0.0412], ["Au", "4c", 0, 0.7443, 0.25], ["C", "4a", 0, 0, 0]], "relaxed_in": "r²SCAN", "starting_structure": "a calculated one from the Alexandria database"}, "values": {"sites": {"Au": {"isomer_shift_mm_per_s": null, "quadrupole_splitting_mm_per_s": 3.22, "Vzz_1e21_V_per_m2": 28.0, "asymmetry": 0.73, "Vzz_axis": "along a"}}}, "ground_state": {"method": "r²SCAN", "program": "dft", "energy_above_hull_meV_per_atom": 33, "magnetic_order": "none"}, "notes_on_the_results": {"notes": ["The parameters are for atoms at rest. Velocities are for the γ ray of 77.3 keV. The splitting has the sign of eQVzz, for the ground level's tabulated quadrupole moment Q of +547 mb (Stone, IAEA, INDC(NDS)-0833, 2021).", "At Au the isomer shift comes out as +5.57 mm/s.", "By Löwdin's projections in the DFT code, Au's d orbitals hold 9.45 electrons, and dxy + dx²−y² − (dxz + dyz)/2 − dz² is −0.06, with z along the axis of Vzz. These counts move charge from anions to cations, so they compare only between sites with like neighbours, and to about 0.03 electron. A positive imbalance makes Vzz more positive, but uneven p orbitals, which aren't counted, often outweigh it.", "The isomer shift is against a source in Pt, from the density at the nucleus by a straight line that is fitted to the measured shifts of 12 sites. It misses those by nearly a fifth of their range, so the shift isn't given as a value."]}, "run_times": {"this_property": ["r²SCAN single point with electric field gradients (10 atoms, 2,880 k-points): 2.8 min on 4 vCPUs (Intel Xeon).", "r²SCAN single point with electric field gradients on a coarser k-mesh as a check (10 atoms, 1,176 k-points): 84 s on 4 vCPUs (Intel Xeon).", "r²SCAN single point (10 atoms, 648 k-points): 29 s on 4 vCPUs (AMD EPYC).", "Together these used 19 vCPU-minutes."]}}